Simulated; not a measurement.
{"formula": "CaZnMn3Si5O15", "space_group": "P-1", "property": "band gap", "method": {"name": "HSE06, without phonons or spin–orbit coupling", "program": "dft"}, "notes": ["Excitations within a partly filled d shell can absorb light far below this gap.", "Coordinates of k are in the reciprocal axes of the conventional cell.", "The remaining notes are on the crystal's structure and ground state.", "r²SCAN+U can choose the wrong magnetic order, or give one to a crystal that really has none."], "caution": "The crystal's structure or ground state is in some doubt; see the notes after the results.", "structure": {"cell": {"a": 6.716, "b": 7.714, "c": 11.72, "alpha": 105.28, "beta": 92.03, "gamma": 93.36}, "sites": [["Ca", "2i", 0.1294, 0.0451, 0.1959], ["Zn", "2i", 0.3118, 0.3156, 0.4814], ["Mn", "2i", 0.3147, 0.4924, 0.7725], ["Mn", "2i", 0.3733, 0.6827, 0.0573], ["Mn", "2i", 0.4629, 0.8832, 0.3549], ["Si", "2i", 0.0013, 0.2248, 0.6215], ["Si", "2i", 0.1399, 0.269, 0.9726], ["Si", "2i", 0.2068, 0.4592, 0.2437], ["Si", "2i", 0.2597, 0.7415, 0.5892], ["Si", "2i", 0.3502, 0.9262, 0.8465], ["O", "2i", 0.0106, 0.5761, 0.2801], ["O", "2i", 0.0597, 0.7347, 0.5057], ["O", "2i", 0.0788, 0.7422, 0.0857], ["O", "2i", 0.1345, 0.3139, 0.1171], ["O", "2i", 0.1516, 0.9241, 0.3528], ["O", "2i", 0.2019, 0.055, 0.9363], ["O", "2i", 0.2055, 0.8604, 0.7224], ["O", "2i", 0.2392, 0.2023, 0.6221], ["O", "2i", 0.2433, 0.3254, 0.3247], ["O", "2i", 0.3101, 0.3996, 0.9368], ["O", "2i", 0.3184, 0.5477, 0.6001], ["O", "2i", 0.3911, 0.5985, 0.2346], ["O", "2i", 0.3934, 0.7518, 0.8905], ["O", "2i", 0.4485, 0.838, 0.5398], ["O", "2i", 0.4591, 0.9545, 0.1786]], "relaxed_in": "r²SCAN+U (U = 1.7 eV on Mn)", "starting_structure": "a calculated one from the Open Quantum Materials Database"}, "values": {"band_gap_eV": 4.33, "gap_type": "indirect", "valence_top_at": "zone-boundary point k = (0.5, 0, 0)", "conduction_bottom_at": "Γ", "least_direct_gap_eV": 4.58, "least_direct_gap_at": "Γ", "sizes_of_the_largest_moments_within_atomic_spheres_μB": {"Mn": 4.26}}, "ground_state": {"method": "r²SCAN+U", "program": "dft", "energy_above_hull_meV_per_atom": 2, "band_gap_eV": 3.33, "magnetic_order": "antiferromagnetic", "kind_of_order_is_decided_in_this_method": false}, "notes_on_the_results": {"notes": ["The remaining notes are on the crystal's structure and ground state.", "The magnetic order is undecided, since the lowest states are too close to rank with confidence.", "The gap depends on the order: in r²SCAN+U and on the same k-points, another state, with a net moment of 5.0 μB per formula unit, has a gap that is 0.08 eV narrower."], "on_the_method": {"known_error": "We have no test on such salts of divalent manganese, and in our tests on ten ionic halides without moments, to which it gave 4 to 6 eV, HSE06 was 1.1 to 2.6 eV narrower than the measured band gap."}}, "run_times": {"this_property": ["HSE06 single point with band energies (50 atoms, 12 k-points, bands at 6 k-points, spin-polarised): 86 s on 32 vCPUs (AMD EPYC)."]}}